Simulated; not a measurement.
{"fragment": "Ru(CH3C(CH2)CH3)Cl(CO)3", "formula": "RuC7H8O3Cl", "face": "RuAl(110)", "about": "Part of a network of reactions for the thermal atomic layer deposition of RuAl on itself. The slab was cut from the crystal at rev-vdW-DF2's lattice (a = 2.993 Å), and is 6.3 Å thick, with its lowest 50% of atoms held and Al and Ru outermost. In rev-vdW-DF2 its surface energy is 42% above that of the lowest face that was tried, (100), at chemical potentials midway between those of the film's equilibria with its two neighbouring solids. In rev-vdW-DF2's tests of this slab with Cl, CO and an adatom, a finer k-mesh than the energies' moved an energy of adsorption by up to 0.007 eV (0.4%), a wider cell (where the site was the same) by 0.01 eV (0.6%), and more held layers by 0.05 eV (2.7%), where the percentages are of those energies' mean size. The clean slab has no moment in rev-vdW-DF2, but r²SCAN+rVV10 has a magnetic state that is 1 meV an atom lower, which isn't used.", "method": "Plane-wave PAW DFT. rev-vdW-DF2 made the structures and vibrations, from starts that learned potentials proposed, and r²SCAN+rVV10, optB88-vdW and RPBE are single points on those structures. optB88-vdW is close kin to rev-vdW-DF2, so their agreement shows little, and RPBE has no dispersion, so it binds large fragments too weakly. A star marks what is adsorbed. Each fragment is alone in its cell on a clean face, where a film that grows is crowded and rough. Energies are electronic, with no zero-point energy unless they say so. The slab is Al56Ru56, with its lowest 56 atoms held, in a cell of 1.77 nm² by 25 Å, with a dipole correction. Its k-mesh is 2×2 shifted for structures and 3×3 shifted for energies, which are extrapolated from a Gaussian smearing of 0.2 eV. Each energy had a search for lower electronic states. rev-vdW-DF2's also tested for a magnet, and the other methods have spin only where it found one. Free molecules and solids were relaxed in rev-vdW-DF2 too, in cells and meshes of their own, and each method has one cutoff for them and the slab. Atoms count as bonded within 1.22 times the sum of their covalent radii plus 0.1 Å, and hollows of different stacking aren't told apart. Wavenumbers are with the slab held still, so by the reduced mass the stretch of a bond to one of its atoms is too low, by up to about half where that atom is much the lighter.", "search": "The learned potential PET-MAD relaxed 112 starts, which were made by docking it at random sites. It then tried 96 changes to the lowest. Another learned potential relaxed 144 more starts. DFT relaxed 5 of the proposed structures. Its state came from none of those searches' starts, but from a second search or a saddle's descent.", "known_errors": ["Against 9 binding energies of H, O and small molecules on Ru, Rh and Ir, derived from measurements, the mean absolute error was 0.33 eV (29% of the mean size) in rev-vdW-DF2, 0.49 (43%) in r²SCAN+rVV10, 0.33 (29%) in optB88-vdW and 0.29 (25%) in RPBE. In rev-vdW-DF2, all of them were too strong. RPBE's error is mostly that of NH₃ and two alkanes, which it binds too weakly or not at all. In rev-vdW-DF2, 7 differences between them of over 0.2 eV (0.61 on average) were 25% off, and 100% had the right sign. So rev-vdW-DF2 missed our pass mark (0.2 eV and 25%, with differences under 50% off and 85% right in sign). Trends between faces are barely tested. No measured case had a halogen, a precursor or a large ligand, or was on Mo or a compound.", "In all 26 whole reactions that were checked against tabulated enthalpies (of metal halides, carbonyls and RuO₄), all four methods put the way from the gaseous precursor to the film too far uphill, by a mean 1.6 to 1.9 eV a molecule (47% to 57% of the mean size). Their spread doesn't show this error, and how it's shared among the steps is unknown.", "A random 75 early fragments were searched again, about three times as hard and from another seed. In rev-vdW-DF2 that found a state over 0.1 eV lower (3% of a mean formation energy) in 6 of them, by at most 0.8 eV. The larger ones among them had had about 50 to 65 starts on PET-MAD, where later ones have 112."], "first_starts_that_became_something_else_on_PET-MAD": {"Ru(CH3C(CH2)CH3)Cl(CO)2* + CO*": 52, "Ru(CH3C(CH2)CH3)(CO)3* + Cl*": 17, "Ru(CH3C(CH2)CH3)(CO)2* + CO* + Cl*": 4, "RuCl(CO)3* + CH3C(CH2)CH3*": 2, "others": 11}, "formation_energy_eV": {"reaction": "Ru(solid) + 7 CH4(g) + 3 H2O(g) + HCl(g) → Ru(CH3C(CH2)CH3)Cl(CO)3* + 13.5 H2(g)", "rev-vdW-DF2": 4.05, "r²SCAN+rVV10": 4.44, "optB88-vdW": 3.88, "RPBE": 7.37, "range": "3.49 eV, 71% of their mean size (0.56 eV without RPBE)", "signs": "agree"}, "in_rev-vdW-DF2": {"bonded": "Ru to 2 Al and 2 Ru; C to 1 Al and 2 Ru (×3); O to 1 Ru (×2); Cl to 2 Ru", "bonds_to_the_slab_Å": {"Ru1–Al(s)": [2.63, 2.69], "Ru1–Ru(s)": [2.75, 2.89], "C14–Ru(s)": [2.12, 2.22], "C14–Al(s)": [2.3], "O15–Ru(s)": [2.23], "C16–Ru(s)": [2.08, 2.26], "C16–Al(s)": [2.33], "O17–Ru(s)": [2.22], "C18–Ru(s)": [1.97, 2.07], "C18–Al(s)": [2.42], "Cl20–Ru(s)": [2.48, 2.54]}, "own_bonds_Å": {"Ru1–C2": 2.28, "C2–C5": 1.38, "C5–C6": 1.5, "C5–C10": 1.5, "Ru1–C14": 2.02, "C14–O15": 1.25, "Ru1–C16": 2.04, "C16–O17": 1.25, "Ru1–O19": 2.26, "C18–O19": 1.24, "Ru1–Cl20": 2.62}, "bader_charge_e": -2.27, "bader_charges_e": {"Ru1": 0.34, "C2": -0.12, "C5": -0.03, "C6": 0.02, "C10": 0.02, "C14": 0.28, "O15": -1.07, "C16": 0.29, "O17": -1.07, "C18": 0.37, "O19": -1.1, "Cl20": -0.48}, "work_function_eV": {"clean": 4.91, "with_it": 4.61}, "d_band_centre_of_the_bonded_atoms_when_clean_eV": -0.83, "largest_move_of_a_slab_atom_Å": 0.23, "wavenumbers_cm-1": "68 75 90 102 116 124 133 149 155 160 176 186 202 210 221 228 277 290 320 323 332 346 380 381 391 395 399 424 440 459 460 556 792 800 918 935 954 997 1038 1055 1269 1354 1357 1367 1412 1420 1432 1442 1454 1458 1475 1534 2925 2931 2990 3009 3026 3055 3059 3119", "poses_and_their_eV_above_it_on_the_structures_mesh": [["Ru to 2 Al and 2 Ru; C to 1 Al and 2 Ru (×3); O to 1 Ru (×2); Cl to 2 Ru", 0.0], ["Ru to 2 Al and 2 Ru; C to 1 Al and 2 Ru (×3); O to 1 Ru (×2); Cl to 1 Al and 1 Ru", 0.19], ["Ru to 2 Al and 2 Ru; C to 1 Al and 2 Ru (×3); O to 1 Ru (×3); Cl to 1 Al and 1 Ru", 0.38], ["Ru to 2 Al and 2 Ru; C to 2 Ru; H to 1 Ru; C to 1 Al and 2 Ru (×2); O to 1 Ru (×2); Cl to 2 Ru", 1.11]], "structure_Å": "Ru1 0.00 0.00 2.02; C2 -0.63 -0.30 4.19; H3 -1.66 -0.64 4.11; H4 0.11 -1.04 4.51; C5 -0.34 1.05 4.35; C6 0.99 1.48 4.90; H7 1.35 2.40 4.42; H8 1.76 0.70 4.81; H9 0.86 1.70 5.97; C10 -1.41 2.10 4.35; H11 -1.08 3.00 3.81; H12 -1.59 2.40 5.39; H13 -2.35 1.74 3.92; C14 -1.95 0.29 1.59; O15 -3.00 0.16 2.24; C16 0.35 1.96 1.58; O17 0.89 2.90 2.20; C18 2.46 -0.63 1.46; O19 2.14 -0.41 2.63; Cl20 -0.06 -2.62 2.13; Al(s) 1.36 0.80 -0.16; Al(s) -1.14 -0.98 -0.14; Ru(s) -1.17 1.69 0.19; Ru(s) 1.32 -1.78 0.17; Ru(s) -3.53 -0.06 0.07; Ru(s) 1.26 3.35 0.06; Ru(s) 3.77 -0.10 0.09; Ru(s) -1.05 -3.54 0.05"}, "notes_on_the_results": {"doubts": ["It has a ligand that touches its Ru only by another atom than the usual C, which is 2.60 Å away."]}, "run_times": ["a search for a fragment's poses with the learned potential PET-MAD (132 atoms): 1,566 s on 16 vCPUs (AMD EPYC).", "relaxations with a learned potential, and not DFT (132 atoms): 34 s on one shared H100.", "rev-vdW-DF2 relaxation of a slab, 6 runs (112 to 132 atoms): 59 to 451 s each on 16 vCPUs (AMD EPYC, Intel Xeon).", "rev-vdW-DF2 single point on a slab, with a search for lower electronic states, 3 runs (112 to 132 atoms): 43 to 1,091 s each on 16 vCPUs (AMD EPYC, Intel Xeon).", "r²SCAN+rVV10 single point on a slab, with a search for lower electronic states, 2 runs (112 to 132 atoms): 177 to 248 s each on 16 vCPUs (AMD EPYC).", "optB88-vdW single point on a slab, with a search for lower electronic states, 2 runs (112 to 132 atoms): 207 to 302 s each on 16 vCPUs (Intel Xeon).", "RPBE single point on a slab, with a search for lower electronic states, 2 runs (112 to 132 atoms): 69 to 98 s each on 16 vCPUs (AMD EPYC).", "rev-vdW-DF2 force constants of an adsorbate by finite differences in the DFT code, 4 runs (132 atoms): 753 to 1,614 s each on 16 vCPUs (AMD EPYC, Intel Xeon)."]}